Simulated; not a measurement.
{"formula": "YbPb", "space_group": "P4/mmm", "property": "orbital make-up of the electronic states", "method": {"name": "r²SCAN, with Löwdin's projections of the states", "program": "our DFT code", "known_error": "In our tests on 61 crystals, our DFT code and VASP agreed within 0.05 eV on a centre and 1 point on a share nine times in ten, but another choice of orbitals often changes a share by 10 to 60% of itself, and typically moves a centre by 0.1 eV, or by 0.3 for an early metal's d and 0.7 for a metal's p."}, "notes": ["Our DFT code projects the states on free atoms' orbitals, made orthogonal by Löwdin's method, and our own script averages over energy, so counts and shares are approximate.", "A shell's centre is the mean energy of the middle 80% of its filled states, over all its element's atoms, and its marks are the means around their 10% and 90% points. Its count includes its share of the bonds, so a formally empty shell has one too.", "Energies are from the Fermi level, and states are counted down to −12 eV, or −17 for Yb 5d, Pb 6s and Pb 6p. A shell may have gaps between its marks, so its centre is a mean and needn't be a level. Weight in a distant band can pull a mark far out, and the centre too.", "Densities of states are of both spins, and are converged to about 5%, except beside narrow peaks and in dips. Those at the Fermi level are averaged over about 0.1 eV, so beside a steep edge they take in its tail.", "The rest of the states lies in shells that aren't named, such as most elements' outer s, or in no orbital, as between the atoms. Most metals' empty p shells aren't projected on, so their neighbours' counts and shares take in part of that weight.", "The d shell of Yb is wide enough to take in part of the neighbours' states, so its weight in the filled states and at the Fermi level can be too high.", "These states are calculated without spin–orbit coupling, which would split Pb 6p and Yb 4f.", "The remaining notes are on the crystal's structure and ground state.", "r²SCAN binds trivalent Yb too weakly, by about 0.6 eV for each Yb atom beyond its usual error, and divalent YbCl₂ by 0.4, in our tests against measurement. It also puts Yb's filled 4f levels too high, which narrows the gap of a compound of divalent Yb or closes it."], "caution": "The crystal's structure or ground state is in some doubt; see the notes after the results.", "structure": {"cell": {"a": 3.571, "c": 4.44}, "sites": [["Yb", "1a", 0, 0, 0], ["Pb", "1d", 0.5, 0.5, 0.5]], "relaxed_in": "r²SCAN", "starting_structure": "a measured one from the Crystallography Open Database"}, "values": {"filled_shells": {"Yb 5d": {"electrons_per_atom": 1.7, "centre_eV": -3.51, "lower_mark_eV": -9.1, "upper_mark_eV": -0.6}, "Yb 4f": {"electrons_per_atom": 13.8, "centre_eV": -0.44, "lower_mark_eV": -0.5, "upper_mark_eV": -0.4}, "Pb 6s": {"electrons_per_atom": 1.4, "centre_eV": -8.76, "lower_mark_eV": -10.0, "upper_mark_eV": -5.1}, "Pb 6p": {"electrons_per_atom": 2.6, "centre_eV": -2.19, "lower_mark_eV": -4.4, "upper_mark_eV": -0.6}}, "states_at_the_fermi_level_per_eV_per_atom": 0.65, "mean_states_per_eV_per_atom_in_ranges_from_the_fermi_level": {"−1.5 to 0 eV": 5.04, "−0.3 to 0 eV": 1.15, "0 to 0.3 eV": 0.52, "0 to 1.5 eV": 0.64}, "shares_at_the_fermi_level_percent": {"Yb 4f": 42, "Pb 6p": 28, "Yb 5d": 22, "Pb 6s": 4, "the rest": 4}, "states_at_the_fermi_level_per_eV_per_atom_of_its_element": {"Yb 5d": 0.28, "Yb 4f": 0.55, "Pb 6s": 0.058, "Pb 6p": 0.36}}, "ground_state": {"method": "r²SCAN", "program": "our DFT code", "energy_above_hull_meV_per_atom": 0, "magnetic_order": "none"}, "notes_on_the_results": {"notes": ["Within 1.5 eV of the Fermi level the density of states, per eV and atom and averaged over about 0.1 eV, is highest (30.69) at −0.45 eV. It stays above half of that from −0.53 to −0.33 eV. Within 1.5 eV of the Fermi level it is lowest (0.50) at +0.20 eV.", "The remaining notes are on the crystal's structure and ground state.", "Learned potentials relaxed some other structures of this formula and put them higher, and DFT didn't calculate them, so one may still be lower.", "Spin–orbit coupling takes the ground state's density of states at the Fermi level from 0.65 to 1.14 per eV per atom. So large a change may come from a sharp peak, and is then unreliable."]}, "run_times": {"this_property": ["Our DFT code, r²SCAN single point with density of states (2 atoms, 800 k-points, 4,860-point k-mesh for the density of states): 21 s on 4 vCPUs (AMD EPYC)."]}}